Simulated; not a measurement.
{"formula": "ZnTe5", "space_group": "Cmmm", "property": "plasma frequency and Fermi velocity", "method": {"name": "r²SCAN+rVV10", "program": "The DFT code and BoltzTraP2 26.3.1", "known_error": "In our tests on 28 metals, its plasma frequencies missed the measured ones by 13% in the median and were mostly too high, most of all in the magnets Fe and FeSn, at 1.7 and 2.6 times the measured."}, "notes": ["BoltzTraP2 interpolated the bands from 228 irreducible k-points. The sums over the Fermi surface are at 300 K, without spin–orbit coupling. The plasma frequency is Drude's, unscreened. All electrons are taken to have one mean free path λ, which isn't calculated. Correlations that make electrons heavier are left out."], "structure": {"cell": {"a": 4.136, "b": 14.205, "c": 6.08}, "sites": [["Zn", "2a", 0, 0, 0], ["Te", "2d", 0, 0, 0.5], ["Te", "4i", 0, 0.3635, 0], ["Te", "4j", 0, 0.3463, 0.5]], "relaxed_in": "r²SCAN+rVV10", "starting_structure": "a calculated one from the Alexandria database"}, "values": {"plasma_frequency_eV": 4.95, "rms_fermi_velocity_1e5_m_per_s": 8.7, "resistivity_times_mean_free_path_1e-16_ohm_m2": 19.2, "lowest_plasma_frequency_eV": 3.01, "highest_plasma_frequency_eV": 7.21, "resistivity_times_mean_free_path_along_best_axis_1e-16_ohm_m2": 10.6, "resistivity_times_mean_free_path_along_worst_axis_1e-16_ohm_m2": 35.1}, "ground_state": {"method": "r²SCAN+rVV10", "program": "dft", "energy_above_hull_meV_per_atom": 131, "magnetic_order": "none"}, "notes_on_the_results": {"notes": ["The plasma frequency is 7.21 eV along c, 3.54 along b and 3.01 along a, with a root mean square of 4.95. On their own k-mesh, these sums have 0.37 states per eV and atom at the Fermi level.", "The resistivity times λ is 10.6 × 10⁻¹⁶ Ω m² along c, 29.9 along b and 35.1 along a, with a harmonic mean of 19.2."]}, "run_times": {"this_property": ["r²SCAN+rVV10 single point with band energies, 3 runs (6 atoms, 320 k-points): from 10 s (bands at 99 k-points) to 18 s (bands at 320 k-points) on 16 vCPUs (Intel Xeon), summing to 40 s.", "BoltzTraP2, band interpolation and Boltzmann transport, 2 runs (6 atoms, 4 bands): 9 s (99 irreducible k-points) and 11 s (228 irreducible k-points) on 4 vCPUs (AMD EPYC).", "Together these used 12 vCPU-minutes."]}}